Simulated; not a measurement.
{"formula": "CsNaTl2Br8", "space_group": "I-4", "property": "relaxed structure and formation energy", "method": {"name": "r²SCAN+rVV10", "program": "dft"}, "notes": ["A learned potential took the relaxation's first steps, and DFT finished it. No distortion of lower symmetry was looked for, except any that an order of spins or orbitals brings, so the crystal may be unstable against one.", "The values with spin–orbit coupling rest on a further run, with no atom moved. All the others leave it out.", "The hull is built from a list of measured and predicted phases of these elements, in the same method. Most of those were relaxed by a learned potential and then loosely by DFT, which in a few left the potential's cell as it was.", "Without spin–orbit coupling, which lowers free atoms of Tl, Pb, Bi and Po, the cohesive energy is too high.", "A label such as Tl1 counts that element's sites, in the structure's order.", "The formation energy is relative to bcc Cs, bcc Na, hcp Tl and solid Br₂.", "Our list of phases has no other structure of this formula, so none was compared.", "The gap of a halide in r²SCAN+rVV10 is typically 25 to 35% too narrow, by our tests."], "values": {"formation_energy_eV_per_atom": -1.01, "energy_above_hull_meV_per_atom": 47, "cohesive_energy_eV_per_atom": 2.55, "band_gap_eV": 1.9, "gap_is_direct": true, "least_direct_gap_eV": 1.9, "density_g_per_cm3": 4.65, "volume_Å3_per_atom": 35.85, "magnetic_order": "none", "formation_energy_with_spin_orbit_eV_per_atom": -1.002, "band_gap_with_spin_orbit_eV": 1.82, "least_direct_gap_with_spin_orbit_eV": 1.82, "dimensions_of_bonding": 3, "is_polar": false, "nearest_neighbours_Å": {"Tl–Br": 2.6, "Na–Br": 3.16, "Cs–Br": 3.46}, "neighbours": {"Cs": "8 Br (4 at 3.46 and 4 at 3.59 Å) [CsBr₈ triangular dodecahedron]", "Na": "8 Br (4 at 3.16 and 4 at 3.37 Å) [NaBr₈ triangular dodecahedron]", "Tl1": "4 Br at 2.60 Å [TlBr₄ tetrahedron]", "Tl2": "4 Br at 2.61 Å [TlBr₄ tetrahedron, angles 104 to 121°]", "Br1": "1 Tl at 2.60 Å, 1 Na at 3.37 Å and 1 Cs at 3.46 Å", "Br2": "1 Tl at 2.61 Å, 1 Na at 3.16 Å and 1 Cs at 3.59 Å"}, "lowest_mixture_of_other_formulas": [{"formula": "TlBr3", "space_group": "C2/m", "share_of_atoms": 0.444, "formation_energy_eV_per_atom": -0.577, "structure_is_by_analogy": true}, {"formula": "Cs3Tl2Br9", "space_group": "R-3c", "share_of_atoms": 0.389, "formation_energy_eV_per_atom": -1.289, "structure_is_by_analogy": true}, {"formula": "NaBr", "space_group": "Fm-3m", "share_of_atoms": 0.167, "formation_energy_eV_per_atom": -1.8, "structure_is_from": "the Materials Project"}], "energy_above_that_mixture_meV_per_atom": 47}, "structure": {"cell": {"a": 7.219, "c": 16.51}, "sites": [["Cs", "2a", 0, 0, 0], ["Na", "2c", 0, 0.5, 0.25], ["Tl", "2b", 0, 0, 0.5], ["Tl", "2d", 0, 0.5, 0.75], ["Br", "8g", 0.1565, 0.2433, 0.4059], ["Br", "8g", 0.1809, 0.7584, 0.8273]], "relaxed_in": "r²SCAN+rVV10", "before_relaxation": {"source": "a calculated one from the Alexandria database", "space_group": "I-4", "cell": {"a": 7.366, "c": 17.605}, "sites": [["Cs", "2a", 0, 0, 0], ["Na", "2c", 0, 0.5, 0.25], ["Tl", "2b", 0, 0, 0.5], ["Tl", "2d", 0, 0.5, 0.75], ["Br", "8g", 0.1471, 0.2469, 0.4113], ["Br", "8g", 0.1743, 0.7593, 0.8241]]}}, "notes_on_the_results": {"notes": ["Through its 8 Br, Na shares corners with 8 Tl. Through its 4 Br, each Tl shares corners with 4 Na. That count leaves out Cs.", "No moments survive from a start with parallel spins.", "The band gap is direct, at Γ."], "on_the_method": {"known_error": "On compounds with a large volume per atom in our tests, it missed measured formation enthalpies by 0.06 eV per atom and volumes by 1.7% on average. Its competing phases and elements may have used any of our builds. Put on one zero, their energies agreed within 0.13 meV per atom in nine of ten, but about one magnetic run in fifty ended in another state."}}, "run_times": {"relaxation_and_ground_state": ["The learned potential PET-MAD, first guess at the structure, which DFT may not use (12 atoms): 10 s on 4 vCPUs (AMD EPYC).", "r²SCAN+rVV10 single point, 2 runs (12 atoms): 12 s (16 k-points) and 29 s (32 k-points, spin-polarised) on 4 vCPUs (Intel Xeon).", "r²SCAN+rVV10 relaxation, 2 runs (12 atoms): 13 s (5×5×5 k-mesh, 2 steps) and 17 s (32 k-points, 7 steps) on 16 vCPUs (Intel Xeon).", "r²SCAN+rVV10 single point with band energies (12 atoms, 32 k-points, bands at 24 k-points): 7 s on 16 vCPUs (Intel Xeon).", "r²SCAN+rVV10 single point with band energies (12 atoms, 32 k-points, bands at 3 k-points): 15 s on 4 vCPUs (Intel Xeon).", "r²SCAN+rVV10+SOC single point with band energies (12 atoms, 16 k-points, bands at 8 k-points): 15 s on 16 vCPUs (Intel Xeon).", "Together these used 18 vCPU-minutes."]}}